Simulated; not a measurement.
{"material": "amorphous LaYO₃ on InGaAs₂", "family": "amorphous insulators on silicon, germanium and other cubic channels", "design": {"channel": "InGaAs2", "host": "La", "guest": "Y", "share": 0.5, "nitrogen": 0}, "what": "one periodic stack of amorphous LaYO₃ and InGaAs₂(001), with two interfaces", "formula": "Ga24In24La26Y26As40O90", "method": "A stack is periodic, with two abrupt interfaces on InGaAs₂(001), and has no native oxide, interlayer, hydrogen or fixed charge. Both of the channel's faces end in Ga and In. The insulator has just enough extra anions to take the electrons of the faces' cut bonds. The channel is an unstrained, ordered cell of eight atoms, and not a random alloy. The insulator was melted and quenched between the faces by the learned potential PET-MAD, with every mass set to 25 u, under restraints that keep the channel whole, its back bonds free of anions, the anions apart and the film unpolarised. Then r²SCAN relaxed it for up to about eight steps at one k-point, with the channel's inner planes held, and lined up the two sides by the potentials at their atoms. The insulator's edges are medians over 6 cells of the glass alone, which PET-MAD quenched and r²SCAN relaxed. They are from PBE0 with 1/ε∞ of exact exchange, in one snapshot of PET-MAD's zero-point and 300 K vibrations. The channel's edges are HSE06's at r²SCAN's lattice, with the valence edge raised as spin–orbit coupling raises r²SCAN's. The code is our DFT code, but for the channel's lattice and spin–orbit shift and the glass's ε∞, which are VASP's.", "check_against_measurements": {"summary": "This method failed its check, against internal photoemission from one group on 12 channels and photoemission from seven groups on silicon. Between channels, a change in the insulator's conduction edge over the channel's valence edge was 0.68 eV off (root mean square), where 0.5 was allowed and predicting no change gives 0.70. A change of insulator was 0.69 eV off for electrons, against 0.64, and 0.87 for holes, against 0.92. Without silica, both were about twice as far off as predicting no change. Against internal photoemission, the conduction edges of insulators other than silica lay 0.5 eV too low on silicon, on average, and 0.5 eV too high on germanium. Barriers for holes were 0.7 eV too high on average, and Al₂O₃'s and HfO₂'s on silicon 0.9 to 2.3 eV too high. Nine of the alloy channels weren't compared, SiGe among them. The channel's gap, which the barrier for electrons subtracts, is unchecked, as are the density, the permittivity and the bonds.", "properties": {}}, "caveats": ["The potential feels no long-range field, and it sets where the ions near the interface end up, and so the interface's dipole. Melting eight pairs again in r²SCAN moved their mean barriers by up to 0.7 eV, and the standard errors leave that out.", "A stack has a gap if r²SCAN gives it over 0.3 eV at its one k-point. The others are averaged in, and the mean is unsound if they are the majority.", "By our own rule, a cell is partly crystallised if its cations' strongest Bragg peak is over half a perfect crystal's. Glassy ones have 0.15 to 0.4 of it, and some lie between.", "The hybrid's gaps of these glasses can miss those of real films by about 2 eV either way. Silica's is 9.9 eV against a measured 8.9 (Afanas'ev and Stesmans, 2000)."], "this_stack": {"electron_barrier_ev": 2.698, "hole_barrier_ev": 2.167, "r2scan_gap_at_one_k_point_ev": 1.429}, "mean_of_all_stacks": {"electron_barrier_ev": 2.634, "hole_barrier_ev": 2.231, "percent_with_a_gap": 100.0}, "partly_crystallised": false, "strongest_bragg_peak_of_the_cations": 0.37, "mean_atom_of_the_channel_faces": {"bonds_to_insulator_anions": 2.188, "bonds_to_insulator_cations": 0.0, "bonds_along_the_face": 0.0, "share_with_under_four_bonds": 0.0}, "largest_force_left_ev_angstrom": 0.169, "quench_ps": 13.8, "structure_from_learned_potential": {"lattice_angstrom": [[11.782, 0.0, 0.0], [0.0, 11.782, 0.0], [0.0, 0.0, 33.757]], "sites_fractional": [["Ga", 0.9744, 0.0015, 0.4353], ["In", 0.2813, 0.2804, 0.4341], ["Ga", 0.0062, 0.5216, 0.4337], ["In", 0.2125, 0.7344, 0.4244], ["Ga", 0.5285, 0.0154, 0.4391], ["In", 0.7166, 0.2371, 0.4458], ["Ga", 0.4873, 0.5027, 0.4289], ["In", 0.7908, 0.7877, 0.4456], ["As", 0.1148, 0.3762, 0.3949], ["As", 0.3922, 0.1252, 0.394], ["As", 0.0987, 0.8876, 0.389], ["As", 0.3797, 0.6354, 0.3889], ["As", 0.6185, 0.3766, 0.3922], ["As", 0.8702, 0.1407, 0.3968], ["As", 0.628, 0.874, 0.3979], ["As", 0.8791, 0.6377, 0.3933], ["Ga", 0.9985, 0.2513, 0.3505], ["In", 0.2525, 0.0042, 0.3489], ["Ga", 0.9971, 0.7506, 0.3468], ["In", 0.2483, 0.498, 0.3481], ["Ga", 0.5023, 0.2517, 0.3483], ["In", 0.7511, 0.0027, 0.3503], ["Ga", 0.506, 0.7562, 0.3492], ["In", 0.7517, 0.5028, 0.3486], ["As", 0.1151, 0.125, 0.3054], ["As", 0.385, 0.375, 0.3054], ["As", 0.1151, 0.625, 0.3054], ["As", 0.385, 0.875, 0.3054], ["As", 0.6151, 0.125, 0.3054], ["As", 0.885, 0.375, 0.3054], ["As", 0.6151, 0.625, 0.3054], ["As", 0.885, 0.875, 0.3054], ["Ga", 0.0, 0.0, 0.2618], ["In", 0.25, 0.25, 0.2618], ["Ga", 0.0, 0.5, 0.2618], ["In", 0.25, 0.75, 0.2618], ["Ga", 0.5, 0.0, 0.2618], ["In", 0.75, 0.25, 0.2618], ["Ga", 0.5, 0.5, 0.2618], ["In", 0.75, 0.75, 0.2618], ["As", 0.1151, 0.375, 0.2181], ["As", 0.385, 0.125, 0.2181], ["As", 0.1151, 0.875, 0.2181], ["As", 0.385, 0.625, 0.2181], ["As", 0.6151, 0.375, 0.2181], ["As", 0.885, 0.125, 0.2181], ["As", 0.6151, 0.875, 0.2181], ["As", 0.885, 0.625, 0.2181], ["Ga", 0.0, 0.25, 0.1745], ["In", 0.25, 0.0, 0.1745], ["Ga", 0.0, 0.75, 0.1745], ["In", 0.25, 0.5, 0.1745], ["Ga", 0.5, 0.25, 0.1745], ["In", 0.75, 0.0, 0.1745], ["Ga", 0.5, 0.75, 0.1745], ["In", 0.75, 0.5, 0.1745], ["As", 0.1151, 0.125, 0.1309], ["As", 0.385, 0.375, 0.1309], ["As", 0.1151, 0.625, 0.1309], ["As", 0.385, 0.875, 0.1309], ["As", 0.6151, 0.125, 0.1309], ["As", 0.885, 0.375, 0.1309], ["As", 0.6151, 0.625, 0.1309], ["As", 0.885, 0.875, 0.1309], ["Ga", 0.0001, 0.002, 0.0878], ["In", 0.2509, 0.2549, 0.0856], ["Ga", 0.9983, 0.5006, 0.088], ["In", 0.2508, 0.753, 0.0881], ["Ga", 0.514, 0.9864, 0.0873], ["In", 0.7526, 0.2487, 0.0845], ["Ga", 0.4957, 0.5006, 0.0868], ["In", 0.7446, 0.755, 0.0853], ["As", 0.1215, 0.3979, 0.0419], ["As", 0.404, 0.1198, 0.0479], ["As", 0.1213, 0.8827, 0.0442], ["As", 0.3898, 0.6378, 0.0432], ["As", 0.6098, 0.3775, 0.0393], ["As", 0.8907, 0.118, 0.0402], ["As", 0.6098, 0.8632, 0.0353], ["As", 0.8805, 0.6226, 0.0426], ["Ga", 0.0333, 0.2382, 0.0065], ["In", 0.2528, 0.0251, 0.0045], ["Ga", 0.9946, 0.7607, 0.005], ["In", 0.2324, 0.5647, 0.9947], ["Ga", 0.5443, 0.2047, 0.002], ["In", 0.7685, 0.9698, 0.9952], ["Ga", 0.4861, 0.7033, 0.9785], ["In", 0.7204, 0.5279, 0.9975], ["O", 0.8393, 0.9407, 0.8455], ["O", 0.2722, 0.027, 0.6238], ["O", 0.566, 0.5839, 0.4662], ["O", 0.6414, 0.808, 0.7871], ["O", 0.5397, 0.1915, 0.6649], ["Y", 0.7274, 0.6003, 0.9033], ["O", 0.7801, 0.2193, 0.8648], ["O", 0.6924, 0.0935, 0.7758], ["O", 0.0076, 0.8897, 0.6628], ["O", 0.6328, 0.4081, 0.6419], ["O", 0.2674, 0.2887, 0.8994], ["Y", 0.2941, 0.7408, 0.6959], ["Y", 0.049, 0.5497, 0.756], ["O", 0.1307, 0.5069, 0.5354], ["O", 0.3063, 0.2781, 0.6287], ["Y", 0.0402, 0.6515, 0.6597], ["O", 0.4251, 0.3648, 0.7217], ["La", 0.1183, 0.0839, 0.671], ["O", 0.5369, 0.0657, 0.8713], ["Y", 0.7415, 0.511, 0.4735], ["O", 0.0281, 0.4292, 0.8811], ["O", 0.985, 0.2792, 0.9552], ["O", 0.8174, 0.9329, 0.5701], ["O", 0.1077, 0.7018, 0.7221], ["Y", 0.206, 0.4647, 0.8674], ["Y", 0.1483, 0.149, 0.9217], ["Y", 0.4387, 0.6344, 0.8936], ["La", 0.4441, 0.0113, 0.6626], ["O", 0.3935, 0.5634, 0.8273], ["O", 0.9492, 0.361, 0.7467], ["O", 0.1933, 0.4382, 0.7403], ["O", 0.0382, 0.0679, 0.7338], ["La", 0.2122, 0.8088, 0.9309], ["La", 0.4761, 0.3068, 0.511], ["O", 0.8622, 0.8619, 0.7566], ["O", 0.7036, 0.5962, 0.6935], ["O", 0.4552, 0.7934, 0.6692], ["Y", 0.7025, 0.0678, 0.8403], ["O", 0.1197, 0.2843, 0.5731], ["O", 0.7628, 0.1418, 0.6043], ["Y", 0.7207, 0.2436, 0.6583], ["La", 0.1496, 0.88, 0.6011], ["O", 0.2057, 0.7188, 0.6379], ["O", 0.4704, 0.4485, 0.8945], ["O", 0.0394, 0.8102, 0.5462], ["O", 0.6219, 0.6378, 0.9604], ["O", 0.5648, 0.833, 0.544], ["O", 0.3939, 0.4963, 0.6448], ["O", 0.0125, 0.0493, 0.5996], ["Y", 0.2727, 0.3855, 0.6815], ["O", 0.2519, 0.9224, 0.7057], ["La", 0.4544, 0.7485, 0.4991], ["La", 0.8299, 0.742, 0.5601], ["O", 0.0703, 0.058, 0.4723], ["O", 0.1971, 0.4668, 0.9429], ["O", 0.1877, 0.0125, 0.5443], ["La", 0.5245, 0.0112, 0.9339], ["O", 0.1282, 0.4796, 0.6507], ["O", 0.4878, 0.2959, 0.7989], ["La", 0.2525, 0.4993, 0.5894], ["O", 0.2709, 0.2242, 0.4943], ["Y", 0.5015, 0.688, 0.7935], ["Y", 0.5398, 0.219, 0.741], ["Y", 0.2686, 0.1646, 0.5786], ["O", 0.6646, 0.1284, 0.9797], ["O", 0.3893, 0.6231, 0.7392], ["Y", 0.3199, 0.9664, 0.7637], ["La", 0.8224, 0.183, 0.9297], ["La", 0.9048, 0.3722, 0.8344], ["O", 0.3932, 0.4026, 0.4544], ["O", 0.2456, 0.3473, 0.8184], ["O", 0.1459, 0.2563, 0.6961], ["O", 0.2902, 0.135, 0.7817], ["O", 0.8849, 0.9182, 0.47], ["La", 0.581, 0.4359, 0.8356], ["La", 0.3789, 0.3741, 0.9468], ["Y", 0.1524, 0.6834, 0.5176], ["La", 0.2015, 0.7445, 0.8254], ["O", 0.4443, 0.9378, 0.4749], ["O", 0.4838, 0.0311, 0.7318], ["La", 0.6303, 0.0252, 0.5625], ["O", 0.1617, 0.1675, 0.9881], ["O", 0.9062, 0.8526, 0.9736], ["Y", 0.8586, 0.9969, 0.6355], ["La", 0.1365, 0.2486, 0.7674], ["O", 0.9273, 0.5377, 0.6955], ["La", 0.6749, 0.9235, 0.7355], ["O", 0.9203, 0.444, 0.4699], ["O", 0.4159, 0.4133, 0.5612], ["O", 0.0853, 0.8505, 0.8817], ["O", 0.9724, 0.1928, 0.8056], ["O", 0.2569, 0.7997, 0.4796], ["Y", 0.8988, 0.8865, 0.9079], ["La", 0.0732, 0.3265, 0.5098], ["Y", 0.3482, 0.452, 0.7763], ["O", 0.9159, 0.6549, 0.613], ["Y", 0.7792, 0.49, 0.7402], ["O", 0.3837, 0.5919, 0.9565], ["O", 0.8808, 0.5724, 0.786], ["O", 0.5962, 0.6508, 0.8574], ["O", 0.9371, 0.1821, 0.6633], ["La", 0.5152, 0.748, 0.6047], ["O", 0.1102, 0.6201, 0.4553], ["O", 0.37, 0.8203, 0.7994], ["O", 0.7849, 0.6792, 0.4943], ["O", 0.6754, 0.3494, 0.4923], ["O", 0.8676, 0.3737, 0.6297], ["O", 0.679, 0.6546, 0.5967], ["Y", 0.9949, 0.3679, 0.6789], ["La", 0.5251, 0.5306, 0.697], ["Y", 0.9383, 0.2282, 0.5936], ["O", 0.6058, 0.5268, 0.7712], ["O", 0.4625, 0.1973, 0.9547], ["O", 0.3211, 0.6865, 0.5508], ["O", 0.7126, 0.3045, 0.7237], ["O", 0.0983, 0.6767, 0.9728], ["O", 0.7621, 0.0482, 0.6903], ["O", 0.9381, 0.1908, 0.5301], ["La", 0.0013, 0.4762, 0.9469], ["O", 0.7591, 0.4698, 0.8581], ["La", 0.8621, 0.1627, 0.7437], ["O", 0.1349, 0.8994, 0.788], ["Y", 0.0313, 0.8785, 0.7327], ["O", 0.258, 0.6665, 0.8858], ["Y", 0.776, 0.5405, 0.6373], ["La", 0.0377, 0.0206, 0.8355], ["Y", 0.9819, 0.0073, 0.5315], ["Y", 0.4799, 0.3283, 0.6169], ["O", 0.8467, 0.7206, 0.8852], ["O", 0.1978, 0.0885, 0.8625], ["La", 0.3567, 0.1899, 0.8448], ["O", 0.9775, 0.0734, 0.9068], ["O", 0.4451, 0.8053, 0.9374], ["O", 0.2667, 0.9984, 0.9433], ["O", 0.7447, 0.9865, 0.9295], ["La", 0.8079, 0.7499, 0.8151], ["O", 0.1347, 0.5669, 0.8132], ["O", 0.5998, 0.1245, 0.4691], ["O", 0.5727, 0.9414, 0.6167], ["O", 0.4636, 0.1759, 0.5663], ["La", 0.2572, 0.0094, 0.4831], ["O", 0.8038, 0.4757, 0.9462]]}, "structure_after_r2scan": {"lattice_angstrom": [[11.782, 0.0, 0.0], [0.0, 11.782, 0.0], [0.0, 0.0, 33.757]], "sites_fractional": [["Ga", 0.9685, 0.9932, 0.4357], ["In", 0.2794, 0.2706, 0.4353], ["Ga", 0.9999, 0.506, 0.4335], ["In", 0.2069, 0.7221, 0.4247], ["Ga", 0.5243, 0.0053, 0.4408], ["In", 0.713, 0.2247, 0.4498], ["Ga", 0.4832, 0.4907, 0.4308], ["In", 0.7887, 0.773, 0.4464], ["As", 0.1146, 0.3671, 0.3948], ["As", 0.3933, 0.1202, 0.3943], ["As", 0.0974, 0.8813, 0.3897], ["As", 0.3791, 0.6281, 0.3899], ["As", 0.6182, 0.368, 0.3939], ["As", 0.8668, 0.1364, 0.398], ["As", 0.6265, 0.8664, 0.3989], ["As", 0.8795, 0.6314, 0.3927], ["Ga", 0.9957, 0.247, 0.3505], ["In", 0.2507, 0.0013, 0.3496], ["Ga", 0.9952, 0.7478, 0.3468], ["In", 0.2456, 0.4942, 0.3486], ["Ga", 0.5005, 0.2489, 0.3487], ["In", 0.7479, 0.9988, 0.3513], ["Ga", 0.5039, 0.7532, 0.3499], ["In", 0.7477, 0.4984, 0.3494], ["As", 0.1151, 0.125, 0.3054], ["As", 0.385, 0.375, 0.3054], ["As", 0.1151, 0.625, 0.3054], ["As", 0.385, 0.875, 0.3054], ["As", 0.6151, 0.125, 0.3054], ["As", 0.885, 0.375, 0.3054], ["As", 0.6151, 0.625, 0.3054], ["As", 0.885, 0.875, 0.3054], ["Ga", 0.0, 0.0, 0.2618], ["In", 0.25, 0.25, 0.2618], ["Ga", 0.0, 0.5, 0.2618], ["In", 0.25, 0.75, 0.2618], ["Ga", 0.5, 0.0, 0.2618], ["In", 0.75, 0.25, 0.2618], ["Ga", 0.5, 0.5, 0.2618], ["In", 0.75, 0.75, 0.2618], ["As", 0.1151, 0.375, 0.2181], ["As", 0.385, 0.125, 0.2181], ["As", 0.1151, 0.875, 0.2181], ["As", 0.385, 0.625, 0.2181], ["As", 0.6151, 0.375, 0.2181], ["As", 0.885, 0.125, 0.2181], ["As", 0.6151, 0.875, 0.2181], ["As", 0.885, 0.625, 0.2181], ["Ga", 0.0, 0.25, 0.1745], ["In", 0.25, 0.0, 0.1745], ["Ga", 0.0, 0.75, 0.1745], ["In", 0.25, 0.5, 0.1745], ["Ga", 0.5, 0.25, 0.1745], ["In", 0.75, 0.0, 0.1745], ["Ga", 0.5, 0.75, 0.1745], ["In", 0.75, 0.5, 0.1745], ["As", 0.1151, 0.125, 0.1309], ["As", 0.385, 0.375, 0.1309], ["As", 0.1151, 0.625, 0.1309], ["As", 0.385, 0.875, 0.1309], ["As", 0.6151, 0.125, 0.1309], ["As", 0.885, 0.375, 0.1309], ["As", 0.6151, 0.625, 0.1309], ["As", 0.885, 0.875, 0.1309], ["Ga", 0.0031, 0.998, 0.0886], ["In", 0.2512, 0.2539, 0.0853], ["Ga", 0.0001, 0.4987, 0.0871], ["In", 0.2508, 0.753, 0.0873], ["Ga", 0.5122, 0.9882, 0.0872], ["In", 0.7537, 0.2464, 0.0842], ["Ga", 0.496, 0.4996, 0.0858], ["In", 0.7439, 0.7557, 0.0851], ["As", 0.1199, 0.3898, 0.0405], ["As", 0.3998, 0.1187, 0.0466], ["As", 0.1179, 0.8786, 0.0438], ["As", 0.3834, 0.6316, 0.0423], ["As", 0.6072, 0.3719, 0.0408], ["As", 0.8899, 0.1086, 0.0437], ["As", 0.6028, 0.8622, 0.0377], ["As", 0.88, 0.6213, 0.0438], ["Ga", 0.025, 0.2263, 0.0075], ["In", 0.2489, 0.019, 0.0029], ["Ga", 0.99, 0.7568, 0.0038], ["In", 0.2283, 0.5525, 0.9914], ["Ga", 0.5522, 0.1933, 0.0022], ["In", 0.7607, 0.9709, 0.9972], ["Ga", 0.4776, 0.6709, 0.9771], ["In", 0.7226, 0.5193, 0.0002], ["O", 0.8121, 0.9295, 0.8451], ["O", 0.2572, 0.9858, 0.6229], ["O", 0.5602, 0.5754, 0.4677], ["O", 0.6324, 0.7626, 0.7848], ["O", 0.5331, 0.1606, 0.6675], ["Y", 0.7088, 0.5843, 0.9039], ["O", 0.7166, 0.2148, 0.8628], ["O", 0.6719, 0.0642, 0.7739], ["O", 0.9954, 0.8622, 0.6635], ["O", 0.617, 0.377, 0.6419], ["O", 0.2502, 0.2571, 0.8998], ["Y", 0.2795, 0.7063, 0.6958], ["Y", 0.0336, 0.5118, 0.7542], ["O", 0.1214, 0.4846, 0.5353], ["O", 0.3006, 0.213, 0.6381], ["Y", 0.0253, 0.6162, 0.6596], ["O", 0.4157, 0.3299, 0.7208], ["La", 0.1082, 0.0539, 0.6717], ["O", 0.5057, 0.0255, 0.8686], ["Y", 0.7347, 0.4954, 0.4731], ["O", 0.0226, 0.3706, 0.8834], ["O", 0.9642, 0.2655, 0.9582], ["O", 0.8076, 0.9067, 0.5711], ["O", 0.094, 0.6666, 0.7224], ["Y", 0.1971, 0.4248, 0.866], ["Y", 0.1086, 0.1454, 0.9192], ["Y", 0.4108, 0.5982, 0.893], ["La", 0.4275, 0.9938, 0.6616], ["O", 0.3525, 0.5384, 0.8273], ["O", 0.9396, 0.336, 0.7479], ["O", 0.1878, 0.4056, 0.743], ["O", 0.0295, 0.0347, 0.7365], ["La", 0.1824, 0.8062, 0.9246], ["La", 0.4668, 0.2827, 0.5138], ["O", 0.8522, 0.8454, 0.7584], ["O", 0.6863, 0.5625, 0.6949], ["O", 0.4432, 0.7457, 0.6703], ["Y", 0.6732, 0.051, 0.8386], ["O", 0.1107, 0.2552, 0.575], ["O", 0.7508, 0.1136, 0.6044], ["Y", 0.7102, 0.2152, 0.658], ["La", 0.1352, 0.8466, 0.601], ["O", 0.1926, 0.6798, 0.6373], ["O", 0.4404, 0.4081, 0.8906], ["O", 0.026, 0.7849, 0.5458], ["O", 0.6237, 0.6279, 0.9645], ["O", 0.5605, 0.8082, 0.5435], ["O", 0.3732, 0.454, 0.6453], ["O", 0.0022, 0.0241, 0.6002], ["Y", 0.2565, 0.3479, 0.6832], ["O", 0.2327, 0.8864, 0.7065], ["La", 0.4463, 0.7319, 0.4982], ["La", 0.8127, 0.7163, 0.5614], ["O", 0.062, 0.0488, 0.4737], ["O", 0.1896, 0.4523, 0.9398], ["O", 0.1765, 0.9883, 0.5439], ["La", 0.496, 0.9717, 0.9309], ["O", 0.1131, 0.4455, 0.6529], ["O", 0.4783, 0.2545, 0.8004], ["La", 0.2415, 0.4877, 0.5905], ["O", 0.2649, 0.2059, 0.4942], ["Y", 0.4917, 0.6469, 0.7954], ["Y", 0.5333, 0.1858, 0.7403], ["Y", 0.2564, 0.1335, 0.5803], ["O", 0.6946, 0.1494, 0.9896], ["O", 0.3746, 0.5879, 0.7401], ["Y", 0.306, 0.9293, 0.7638], ["La", 0.7924, 0.1843, 0.9277], ["La", 0.9039, 0.367, 0.8309], ["O", 0.3916, 0.3901, 0.4574], ["O", 0.2391, 0.3107, 0.8183], ["O", 0.1248, 0.2261, 0.6985], ["O", 0.2624, 0.0903, 0.7859], ["O", 0.8807, 0.906, 0.47], ["La", 0.5826, 0.3832, 0.8409], ["La", 0.3637, 0.3352, 0.9465], ["Y", 0.1412, 0.6608, 0.5168], ["La", 0.1958, 0.6905, 0.8188], ["O", 0.4381, 0.9252, 0.4755], ["O", 0.4653, 0.0001, 0.7317], ["La", 0.6189, 0.9993, 0.5626], ["O", 0.15, 0.1555, 0.9849], ["O", 0.8976, 0.8503, 0.974], ["Y", 0.8475, 0.9694, 0.636], ["La", 0.1199, 0.2186, 0.7693], ["O", 0.9094, 0.5058, 0.6951], ["La", 0.655, 0.8932, 0.7351], ["O", 0.9127, 0.427, 0.4688], ["O", 0.3911, 0.3749, 0.5649], ["O", 0.0405, 0.8405, 0.8831], ["O", 0.9491, 0.1693, 0.807], ["O", 0.2497, 0.7815, 0.4807], ["Y", 0.864, 0.8812, 0.908], ["La", 0.0664, 0.3008, 0.5111], ["Y", 0.3501, 0.4099, 0.7768], ["O", 0.9007, 0.6236, 0.6137], ["Y", 0.7593, 0.4582, 0.7408], ["O", 0.3926, 0.5442, 0.9579], ["O", 0.8638, 0.546, 0.7842], ["O", 0.5677, 0.6093, 0.8593], ["O", 0.9205, 0.1496, 0.6648], ["La", 0.4988, 0.7245, 0.6047], ["O", 0.1036, 0.6063, 0.4545], ["O", 0.3607, 0.7824, 0.7974], ["O", 0.7835, 0.6617, 0.4943], ["O", 0.6655, 0.3383, 0.495], ["O", 0.8521, 0.3432, 0.63], ["O", 0.6633, 0.6284, 0.5996], ["Y", 0.9771, 0.3356, 0.6794], ["La", 0.5052, 0.5056, 0.6953], ["Y", 0.9269, 0.2009, 0.5936], ["O", 0.5829, 0.4803, 0.7746], ["O", 0.4795, 0.1718, 0.9541], ["O", 0.309, 0.6648, 0.5525], ["O", 0.7065, 0.2719, 0.7234], ["O", 0.094, 0.6707, 0.9723], ["O", 0.7472, 0.0113, 0.6904], ["O", 0.9262, 0.1686, 0.5308], ["La", 0.9925, 0.4572, 0.944], ["O", 0.7585, 0.4548, 0.8608], ["La", 0.8492, 0.1253, 0.7439], ["O", 0.1216, 0.8537, 0.7889], ["Y", 0.0212, 0.8462, 0.7323], ["O", 0.2361, 0.6575, 0.8849], ["Y", 0.76, 0.5106, 0.6381], ["La", 0.0196, 0.988, 0.8324], ["Y", 0.9733, 0.9826, 0.5315], ["Y", 0.463, 0.2928, 0.62], ["O", 0.8137, 0.7136, 0.8851], ["O", 0.1682, 0.0578, 0.8664], ["La", 0.3373, 0.1503, 0.8459], ["O", 0.9382, 0.0685, 0.9065], ["O", 0.4321, 0.7686, 0.9363], ["O", 0.2716, 0.9791, 0.9437], ["O", 0.7107, 0.9798, 0.9336], ["La", 0.8021, 0.7295, 0.8137], ["O", 0.0908, 0.5156, 0.8169], ["O", 0.5961, 0.1107, 0.4725], ["O", 0.5528, 0.915, 0.6175], ["O", 0.4537, 0.1456, 0.5684], ["La", 0.2475, 0.9916, 0.4828], ["O", 0.7964, 0.4658, 0.9476]]}, "definitions": "The barrier for holes is the channel's valence edge less the insulator's, and that for electrons is the insulator's conduction edge less the channel's. By our own rule, the glass's valence edge passes over one filled level for every 20 anions, which in oxides usually puts it 0.2 to 0.7 eV under the highest, and with nitrogen can put it further. Its conduction edge passes over up to as many empty levels that are spread over fewer than ten atoms.", "run_times": ["r²SCAN and HSE06 on the channel's crystal in our DFT code (8 atoms): 279 s on 16 vCPUs (AMD EPYC).", "melt, quench and vibrations of the glass with PET-MAD, 6 runs (95 atoms): 1,310 to 1,797 s each on 4 vCPUs (AMD EPYC).", "r²SCAN relaxation of the glass in our DFT code, 6 runs (95 atoms): 314 to 618 s each on 16 vCPUs (AMD EPYC, Intel Xeon).", "levels of the glass in our DFT code, once with HSE06 and twice with dielectric-dependent PBE0, 6 runs (95 atoms): 247 to 301 s each on 16 vCPUs (AMD EPYC).", "melt and quench of the insulator on the channel with PET-MAD, 10 runs (230 atoms): 493 to 1,729 s each on 16 vCPUs (AMD EPYC, Intel Xeon).", "r²SCAN relaxation of the stack in our DFT code, 10 runs (230 atoms): 365 to 614 s each on 16 vCPUs (AMD EPYC, Intel Xeon)."]}